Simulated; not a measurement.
{"formula": "CePrN2", "space_group": "R-3m", "property": "magnetic ground state among collinear orders", "method": {"name": "r²SCAN", "program": "our DFT code", "known_error": "On compounds of Ce, Yb and the actinides in our tests, it told rightly whether a magnet has a net moment or is an antiferromagnet in 29 of 41, and gave moments to 30 of 43 that have no magnetic order. Its competing phases and elements may have used any of our builds. Put on one zero, their energies agreed within 0.13 meV per atom in nine of ten, but about one magnetic run in fifty ended in another state."}, "notes": ["The moments are spins alone, and a site's is that within a sphere whose radius is about 0.4 of its atom's shortest bond.", "Pr is calculated as trivalent, with its 4f electrons held in the core, so their moment and levels are left out. Its PAW file is pslibrary's, regenerated with an added f projector that was set by agreement with VASP.", "r²SCAN leaves the 4f electron of trivalent Ce at the Fermi level, which can make an insulator a metal. A partly filled 4f shell has several states in r²SCAN, and a calculation can end in one that is up to 0.1 eV per atom above the lowest.", "r²SCAN can give a metal moments that are too large, or that the real one lacks, and can choose the wrong order.", "The moment on Ce is the spin alone, without the orbital moment, which opposes the spin and is usually larger."], "caution": "Some of these results are doubtful; see the notes after them.", "structure": {"cell": {"a": 3.626, "c": 17.812}, "sites": [["Ce", "3a", 0, 0, 0], ["Pr", "3b", 0, 0, 0.5], ["N", "6c", 0, 0, 0.2552]], "relaxed_in": "r²SCAN", "starting_structure": "a calculated one from the Alexandria database"}, "values": {"magnetic_order_without_the_4f_moments_of_Pr": "antiferromagnetic", "kind_of_order_is_decided_in_this_method": false, "net_moment_without_the_4f_moments_of_Pr_μB_per_formula_unit": 0.0, "site_moments_without_the_4f_moments_of_Pr_μB": {"Ce": [0.44, -0.44]}, "list_of_orders": [{"order": "parallel spins", "energy_meV_per_magnetic_atom": 0}, {"order": "the ground state's order (spins opposed in none of the Ce–Ce pairs at 3.63 Å and half at 6.29 Å)", "energy_meV_per_magnetic_atom": 0.6}, {"order": "spins opposed in 1/3 of the Ce–Ce pairs at 3.63 Å and 5/12 at 6.29 Å", "energy_meV_per_magnetic_atom": 6.2}, {"order": "spins opposed in 2/3 of the Ce–Ce pairs at 3.63 Å and 7/12 at 6.29 Å", "energy_meV_per_magnetic_atom": 14.9}]}, "ground_state": {"method": "r²SCAN", "program": "our DFT code", "energy_above_hull_meV_per_atom": 0}, "notes_on_the_results": {"notes": ["By their coarse meshes of k-points, the list's energies can be several meV off.", "Learned potentials relaxed some other structures of this formula and put them higher, and DFT didn't calculate them, so one may still be lower.", "The magnetic order is undecided, since the lowest states are too close to rank with confidence. One of them has a net moment of 0.5 μB per formula unit, and the values are for another. Spins are parallel out to 3.63 Å, and opposed in half of the Ce–Ce pairs at 6.29 Å and in half at 7.26 Å. The spins form alternating (001) layers, 5.9 Å apart.", "This is the lowest state found from 13 collinear starts. The list's distances and energies, per Ce, are from rougher runs with fewer k-points, on the structure relaxed from parallel spins. With the full k-points, and relaxed only where that promised a gain, this state lies 3.1 meV per Ce below parallel spins. Relaxing this order promised next to no gain, so its structure is the one to which the parallel start relaxed. The list leaves out further states, from +16.9 up."]}}